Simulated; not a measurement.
{"formula": "RuAl2", "space_group": "Fddd", "property": "point defect", "of": {"defect": "Ge on Al's site"}, "method": {"name": "DD-RSH-CAM supercell at one k-point, with the atoms held where r²SCAN left them after a search in PBEsol, and corrected for its size", "program": "VASP 6.6.1, with our DFT code for the band gap and the permittivities, and pydefect 0.10.1 for the correction", "known_error": "Seventeen donors' levels were 0.19 eV from measured ones on average, but the six deeper than 0.1 eV were 0.4 off and the worst 1.7."}, "notes": ["Charges from +1 to −1 were calculated, in a supercell of 72 atoms whose images lie 9.9 Å apart. There, at one mean-value k-point, away from Γ, VASP relaxed ten defect structures with PBEsol, and then, with r²SCAN, the best at each charge that the defect held. A relaxation stops, often at its first step in the second functional, once it is predicted to gain under 4 meV more in the first or 8 meV in the second, and that gain is counted. One that runs out of steps may have up to 50 meV left. The size correction (after Kumagai and Oba) uses a static permittivity of 31 to 59 by axis.", "Only the nearest neighbours are listed, so longer bonds may be left out.", "A shallow level's depth isn't the hybrid's own, since the model takes its mass and permittivity from the study in r²SCAN.", "The remaining notes are on the crystal's structure and ground state.", "In an intermetallic compound, boride, carbide or silicide of a transition metal, the gap in r²SCAN can be too wide as well as too narrow."], "caution": "Some of these results are doubtful; see the notes after them.", "values": {"host_band_gap_eV": 0.36, "stable_charges": [1, 0], "transition_levels": [{"charges": "+1/0", "above_valence_band_eV": 0.35, "below_conduction_band_eV": 0.01, "kind": "shallow donor"}]}, "structure": {"origin_choice": 2, "cell": {"a": 4.707, "b": 7.979, "c": 8.783}, "sites": [["Ru", "8a", 0.125, 0.125, 0.125], ["Al", "16f", 0.125, 0.454, 0.125]], "relaxed_in": "r²SCAN", "starting_structure": "a calculated one from the Materials Project"}, "ground_state": {"method": "r²SCAN", "program": "our DFT code", "energy_above_hull_meV_per_atom": 0, "magnetic_order": "none"}, "notes_on_the_results": {"notes": ["VASP then ran DD-RSH-CAM on two of the defect's structures and on the perfect cell, with the atoms held. Those are the states that were stable in r²SCAN or might become so, and the hybrid hasn't tested any other charge. The valence-band top is the perfect cell's highest level, moved by r²SCAN's step from its k-point to the true top, and the gap of 0.4 eV is DD-RSH-CAM's by our DFT code. DD-RSH-CAM's share of exact exchange falls from 100% at short range to 5% at long range, which is the inverse of the crystal's electronic permittivity, and is half way between at 0.3 Å. Where a band edge is made of d levels whose shell isn't full, DD-RSH-CAM's gap can be far too wide: by 1 to 3 eV in the monoxides from MnO to NiO (Liu et al., 2020, J. Phys.: Condens. Matter 32, 015502). In our tests it is 0.7 eV too wide in TiO₂, whose shell is empty, and in LiCoO₂, whose cobalt has no moment, it is 6.5 eV where HSE06 gives 4.2.", "As the Fermi level rises through the gap, the defect's charge goes from +1 to 0. (+1/0) is shallow: no deeper state of its electron was found, and a hydrogen-like model with a calculated band mass of 1.5 free-electron masses binds it by roughly 0.011 eV. No negative state was found to be stable in the gap.", "Counting from the valence-band top, the study from r²SCAN's energies, in HSE06's gap of 0.6 eV, has (+1/0) shallow, about 0.011 eV from the conduction-band bottom by a hydrogen-like model.", "At a charge of +1, it has 5 Ru at 2.55 to 2.69 Å and 5 Al at 2.60 to 2.72 Å, where Al had 5 Ru at 2.57 to 2.72 Å and 5 Al at 2.60 to 2.73 Å.", "In DD-RSH-CAM some of the charge is in a band at a charge of 0, so that state is left out.", "This method can miss carriers that trap themselves on low-spin Co in its oxides, so it may miss one on Ru here, and a shallow level may in truth be deep. At a charge of −1 the extra electrons spread widely from each of the search's usual starting structures that settled in PBEsol, whose conduction band lies too low. So four distorted starting structures were relaxed again at a k-point where that band lies 0.10 eV higher. None gave a settled structure with those electrons localised in the gap. A DX centre isn't ruled out.", "These further numbers aren't settled. A state at a charge of 0 isn't counted, since some of the charge is in a band. If it is counted, then by DD-RSH-CAM's own states, at +1 and 0, (+1/0) lies 0.04 eV inside the conduction band. The energy of so spread an electron depends on the cell. At its one k-point, the perfect crystal's lowest empty level lies 0.27 eV above the conduction-band bottom, and the electron gains up to 0.10 eV by exchange with itself."]}, "run_times": {"this_property": ["Our DFT code, r²SCAN DFPT permittivity and Born charges with their ground state (6 atoms, 256 k-points, further k-points of its own for the field's response): 14 s on 16 vCPUs (AMD EPYC).", "Our DFT code, RPA@r²SCAN dielectric matrix at one q-point with its ground state (6 atoms, 4 k-points, 740 empty bands, 150 eV screening cutoff): 6 s on 4 vCPUs (AMD EPYC).", "Our DFT code, DD-RSH-CAM single point (6 atoms, 180 k-points): 23 s on 16 vCPUs (AMD EPYC).", "Our DFT code, DD-RSH-CAM's screened stand-in single point with band energies (6 atoms, 180 k-points, bands at 7 k-points): 52 s on 16 vCPUs (AMD EPYC).", "Our DFT code, r²SCAN single point (6 atoms, 5×5×5 k-mesh): 5 s on 4 vCPUs (AMD EPYC).", "Our DFT code, HSE06 single point with band energies (6 atoms, 180 k-points, bands at 7 k-points): 73 s on 16 vCPUs (AMD EPYC).", "Our DFT code, r²SCAN single point with band energies (6 atoms, 256 k-points, bands at 4 k-points): 7 s on 4 vCPUs (AMD EPYC).", "Our DFT code, r²SCAN DFPT Γ-point phonons, permittivity and Born charges with their ground state (6 atoms, 256 k-points, further k-points of its own for the field's response): 17 s on 16 vCPUs (AMD EPYC).", "pydefect, finite-size charge corrections, 10 runs: 2 to 3 s each on 4 vCPUs (AMD EPYC), summing to 27 s.", "Its runs, timed or not, include those on the perfect crystal, and the semilocal search for the defect's structures."]}}